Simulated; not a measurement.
{"series": "dissociative adsorption, as the reaction changes (crystal: Si; face: (001)-2×1; cover of the other sites: H; a guest atom: with one As atom just under the site; at the two atoms of one dimer (bare Si and bare Si))", "what_changes": "the reaction", "about": "These values are gathered from the members' own records, and the series may have further members that aren't given here. A pair of members is compared in the methods that have both. The methods disagree on it if two put it in opposite orders, each by more than any stated margin, and it's otherwise too close to tell if one is within that margin. Signs are counted likewise. A percentage is null where the mean size is within the margin. Agreement between methods doesn't show that they're right.", "quantities": [{"quantity": "the barrier from the lowest earlier minimum on the surface to the saddle, in eV"}, {"quantity": "the largest rise on the whole way from the reactants to the products, any desorption included, in eV"}, {"quantity": "the saddle's energy from the gas, in eV"}, {"quantity": "the adsorption energy, in eV", "methods_and_checks": ["Plane-wave PAW DFT on slabs in the DFT code, with no zero-point terms. A learned potential proposed the structures, r²SCAN+rVV10 converged them, and any other method is a single point on those. This sort of step missed our check against measurements. Against 3 measured activation energies of hydrides' and HCl's sticking on Si(001) and Ge(001), with zero-point terms added and the lowest of our mechanisms for each, r²SCAN+rVV10 was off by 0.33 eV on average (98% of their mean size), and too low in each. On the same structures the error was 0.26 eV (77%) in HSE06-D3(BJ), 0.21 eV (62%) in rev-vdW-DF2, 0.19 eV (57%) in RPBE. An apparent activation energy of sticking is only a rough measure of the saddle's energy from the gas. RPBE has no dispersion term, so can put a state that dispersion binds, as it does a large adsorbed molecule, far too high. The methods' agreement is therefore also counted without it."], "members": [{"member": "B₂H₆(g) → BH₃* + BH₃(g)", "note": "Its own record lists a doubt. ", "r²SCAN+rVV10": -0.22, "HSE06-D3(BJ)": -0.31, "rev-vdW-DF2": -0.25, "RPBE": 0.13}, {"member": "Ge₂H₆(g) → GeH₃* + GeH₃*", "r²SCAN+rVV10": -0.42, "HSE06-D3(BJ)": -0.64, "rev-vdW-DF2": -0.42, "RPBE": 0.34}, {"member": "SiHCl₃(g) → SiHCl₂* + Cl*", "r²SCAN+rVV10": -0.38, "HSE06-D3(BJ)": -0.57, "rev-vdW-DF2": -0.39, "RPBE": 0.27}, {"member": "SiH₂Cl₂(g) → SiH₂Cl* + Cl*", "note": "Its own record lists a doubt.", "r²SCAN+rVV10": -0.37, "HSE06-D3(BJ)": -0.55, "rev-vdW-DF2": -0.38, "RPBE": 0.24}, {"member": "Si₂H₆(g) → SiH₃* + SiH₃*", "note": "Its own record lists a doubt.", "r²SCAN+rVV10": -0.41, "HSE06-D3(BJ)": -0.64, "rev-vdW-DF2": -0.44, "RPBE": 0.36}], "agreement": {"margin": 0.03, "all methods but RPBE": {"on_each_member's_sign": {"agree": 5, "disagree": 0}, "on_each_pair's_order": {"agree": 6, "disagree": 0, "too_close_to_tell": 4}}, "all methods": {"on_each_member's_sign": {"agree": 0, "disagree": 5}, "on_each_pair's_order": {"agree": 0, "disagree": 8, "too_close_to_tell": 2}}, "HSE06-D3(BJ) against r²SCAN+rVV10": {"on_each_member's_sign": {"agree": 5, "disagree": 0}, "on_each_pair's_order": {"agree": 7, "disagree": 0, "too_close_to_tell": 3}, "mean_difference": -0.182, "mean_absolute_difference_as_percent_of_the_mean_size": 50.6, "mean_absolute_difference_in_changes_between_members_as_percent_of_their_mean_size": 72.7}, "rev-vdW-DF2 against r²SCAN+rVV10": {"on_each_member's_sign": {"agree": 5, "disagree": 0}, "on_each_pair's_order": {"agree": 6, "disagree": 0, "too_close_to_tell": 4}, "mean_difference": -0.016, "mean_absolute_difference_as_percent_of_the_mean_size": 4.4, "mean_absolute_difference_in_changes_between_members_as_percent_of_their_mean_size": 18.2}, "RPBE against r²SCAN+rVV10": {"on_each_member's_sign": {"agree": 0, "disagree": 5}, "on_each_pair's_order": {"agree": 0, "disagree": 7, "too_close_to_tell": 3}, "mean_difference": 0.628, "mean_absolute_difference_as_percent_of_the_mean_size": 174.4, "mean_absolute_difference_in_changes_between_members_as_percent_of_their_mean_size": 225.0}}}, {"quantity": "the reaction energy, in eV", "methods_and_checks": ["Plane-wave PAW DFT on slabs in the DFT code, with no zero-point terms. A learned potential proposed the structures, r²SCAN+rVV10 converged them, and any other method is a single point on those. This sort of step missed our check against measurements. Against 3 measured activation energies of hydrides' and HCl's sticking on Si(001) and Ge(001), with zero-point terms added and the lowest of our mechanisms for each, r²SCAN+rVV10 was off by 0.33 eV on average (98% of their mean size), and too low in each. On the same structures the error was 0.26 eV (77%) in HSE06-D3(BJ), 0.21 eV (62%) in rev-vdW-DF2, 0.19 eV (57%) in RPBE. An apparent activation energy of sticking is only a rough measure of the saddle's energy from the gas. RPBE has no dispersion term, so can put a state that dispersion binds, as it does a large adsorbed molecule, far too high. The methods' agreement is therefore also counted without it."], "members": [{"member": "B₂H₆(g) → BH₃* + BH₃(g)", "note": "Its own record lists a doubt. ", "r²SCAN+rVV10": 0.49, "HSE06-D3(BJ)": 0.52, "rev-vdW-DF2": 0.5, "RPBE": 0.67}, {"member": "Ge₂H₆(g) → GeH₃* + GeH₃*", "r²SCAN+rVV10": -1.76, "HSE06-D3(BJ)": -1.89, "rev-vdW-DF2": -1.68, "RPBE": -1.03}, {"member": "SiHCl₃(g) → SiHCl₂* + Cl*", "r²SCAN+rVV10": -1.58, "HSE06-D3(BJ)": -1.74, "rev-vdW-DF2": -1.54, "RPBE": -0.74}, {"member": "SiH₂Cl₂(g) → SiH₂Cl* + Cl*", "note": "Its own record lists a doubt.", "r²SCAN+rVV10": -1.52, "HSE06-D3(BJ)": -1.63, "rev-vdW-DF2": -1.48, "RPBE": -0.79}, {"member": "Si₂H₆(g) → SiH₃* + SiH₃*", "note": "Its own record lists a doubt.", "r²SCAN+rVV10": -1.75, "HSE06-D3(BJ)": -1.86, "rev-vdW-DF2": -1.69, "RPBE": -1.05}], "agreement": {"margin": 0.03, "all methods but RPBE": {"on_each_member's_sign": {"agree": 5, "disagree": 0}, "on_each_pair's_order": {"agree": 9, "disagree": 0, "too_close_to_tell": 1}}, "all methods": {"on_each_member's_sign": {"agree": 5, "disagree": 0}, "on_each_pair's_order": {"agree": 8, "disagree": 1, "too_close_to_tell": 1}}, "HSE06-D3(BJ) against r²SCAN+rVV10": {"on_each_member's_sign": {"agree": 5, "disagree": 0}, "on_each_pair's_order": {"agree": 9, "disagree": 0, "too_close_to_tell": 1}, "mean_difference": -0.096, "mean_absolute_difference_as_percent_of_the_mean_size": 7.6, "mean_absolute_difference_in_changes_between_members_as_percent_of_their_mean_size": 8.5}, "rev-vdW-DF2 against r²SCAN+rVV10": {"on_each_member's_sign": {"agree": 5, "disagree": 0}, "on_each_pair's_order": {"agree": 9, "disagree": 0, "too_close_to_tell": 1}, "mean_difference": 0.046, "mean_absolute_difference_as_percent_of_the_mean_size": 3.2, "mean_absolute_difference_in_changes_between_members_as_percent_of_their_mean_size": 3.4}, "RPBE against r²SCAN+rVV10": {"on_each_member's_sign": {"agree": 5, "disagree": 0}, "on_each_pair's_order": {"agree": 8, "disagree": 1, "too_close_to_tell": 1}, "mean_difference": 0.636, "mean_absolute_difference_as_percent_of_the_mean_size": 44.8, "mean_absolute_difference_in_changes_between_members_as_percent_of_their_mean_size": 28.5}}}]}